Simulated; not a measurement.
{"formula": "W2NiPt8", "space_group": "C2/m", "property": "magnetocrystalline anisotropy and orbital moments", "method": {"name": "r²SCAN with spin–orbit coupling, in the projected form, by second variation, summed by tetrahedra", "program": "dft", "known_error": "On 20 ferromagnetic metals in our tests, given their measured structures and orders, it had the measured easy direction for 16 and the anisotropy constant within a factor of two for 10, but another order can reverse its sign. r²SCAN has no unique form for spins that can tilt. On 60 random magnets with small cells, in the DFT code but with smearing, older PAW data and coarser k-meshes, the spin–orbit part in its multicollinear form, which we trust less, differed from the projected form's by a median of 21%, and had the other sign for 6. In the projected form, second variation came within 10% of self-consistent runs for 56 of the 58 of those that had both."}, "notes": ["With so heavy an element, second variation can be a third off a self-consistent result.", "The anisotropy is for 0 K, and includes the dipolar energy. We haven't tested the orbital moments against measurements.", "An element's sites are numbered as they come in the structure.", "The remaining notes are on the crystal's structure and ground state.", "r²SCAN can give a metal moments that are too large, or that the real one lacks, and can choose the wrong order."], "values": {"anisotropy_constant_MJ_per_m3": 0.67, "anisotropy_energy_meV_per_magnetic_atom": 0.69, "easy_axis": "[0.35 0 1]", "hard_axis": "[2 0 −3]", "direction_is_clear_of_the_k_point_error": true, "spin_magnetisation_T": 0.07, "orbital_moments_μB": {"spins along [0.35 0 1]": {"W": -0.003, "Ni": 0.026, "Pt2": 0.011, "Pt4": 0.029}, "spins along b": {"W": -0.003, "Ni": 0.036, "Pt2": 0.006, "Pt4": 0.015}}}, "structure": {"cell": {"a": 14.068, "b": 3.907, "c": 6.197, "beta": 104.77}, "sites": [["W", "4i", 0.2739, 0, 0.3592], ["Ni", "2a", 0, 0, 0], ["Pt", "4i", 0.0955, 0, 0.4547], ["Pt", "4i", 0.1803, 0, 0.9168], ["Pt", "4i", 0.3594, 0, 0.8072], ["Pt", "4i", 0.4534, 0, 0.2664]], "relaxed_in": "r²SCAN", "starting_structure": "a calculated one from the Alexandria database"}, "ground_state": {"method": "r²SCAN", "program": "dft", "energy_above_hull_meV_per_atom": 63, "magnetic_order": "ferromagnetic"}, "notes_on_the_results": {"notes": ["Spin–orbit coupling is added to the collinear state by second variation. In r²SCAN the spin moments within atomic spheres are Ni 0.99, Pt2 0.04, Pt4 0.06 μB.", "The easiest direction is [0.35 0 1]. Spins along b cost 0.69 meV per magnetic atom more, and along [2 0 −3], the hardest, 2.28. The barrier between the first two is K = 0.67 MJ/m³, to within about 0.12 from the k-points and how they are summed.", "In meV per magnetic atom, the energy along b less that along [0.35 0 1] is made of +0.94 from spin–orbit coupling in second variation with smearing, −0.25 from removing the smearing and +0.00 from the dipolar fields between the atoms (without a sample's shape). Half the change in each element's spin–orbit energy is W +0.36, Ni −0.26, Pt +0.79. That splits what two elements cause together equally between them, and would add up to the first part if second order were exact.", "Orbital moments are means over a site's atoms, projected on orthogonalised (Löwdin) atomic orbitals, in second variation, and positive where parallel to the atom's spin.", "The anisotropy field 2|K|/M would be 23.0 T and the hardness 12.52, but no field, magnetic hardness or energy product is given as a value where μ₀M is under 0.2 T.", "The dipolar part is summed over the spin density of the run without spin–orbit coupling. It leaves out each atom's field on itself, taking an atom to be all the points that lie nearest to it.", "In its projected form, r²SCAN sees the spin density only along the direction that is being tested, so a tilt of the spins away from that direction has no exchange field.", "The finest k-mesh has 6,075 points. The directions' energies are summed on it by tetrahedra, which have no smearing but converge more slowly with the k-mesh. The density, the spin and orbital moments and the elements' shares have a Gaussian smearing of 0.1 eV. The PAW data and the cutoff, of 627 eV, are the defaults of the DFT code."]}, "run_times": {"this_property": ["r²SCAN single point (11 atoms, 225 k-points, spin-polarised): 37 s on 8 vCPUs (Intel Xeon).", "NumPy and SciPy, dipolar sum over the spin density: 4 s on 8 vCPUs (Intel Xeon).", "r²SCAN single point with force-theorem magnetic anisotropy, continued from the converged state, 2 runs (11 atoms, 225 k-points, spin-polarised): 5.7 min (1,800-point k-mesh for the non-self-consistent bands) and 18 min (6,075-point k-mesh for the non-self-consistent bands) on 8 vCPUs (Intel Xeon).", "Together these used 3.2 vCPU-hours."]}}